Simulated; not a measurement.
{"formula": "Ga3AlP4", "space_group": "I-42m", "property": "point defect", "of": {"defect": "P vacancy"}, "method": {"name": "r²SCAN supercell at one k-point, searched from several starting structures in PBEsol, corrected for its size, and set against HSE06's band edges", "program": "VASP 6.6.1, with our DFT code for the band edges and the permittivity, and pydefect 0.10.1 for the correction", "known_error": "Seven anion vacancies' levels were 0.6 eV from measured ones on average; formation energies were 0.5 eV off for Schottky and Frenkel pairs, nearly all in halides, and a like calculation of neutral oxygen vacancies was 0.8 eV off."}, "notes": ["The remaining notes are on the crystal's structure and ground state.", "The gap in r²SCAN is typically 20 to 30% too narrow, by our tests."], "caution": "Some of these results are doubtful; see the notes after them.", "structure": {"cell": {"a": 5.459, "c": 10.918}, "sites": [["Ga", "2a", 0, 0, 0], ["Ga", "4d", 0, 0.5, 0.25], ["Al", "2b", 0, 0, 0.5], ["P", "8i", 0.2503, 0.2503, 0.375]], "relaxed_in": "r²SCAN", "starting_structure": "a calculated one from the Alexandria database"}, "values": {"host_band_gap_eV": 2.29, "stable_charges": [3, 1, 0, -1, -2, -3], "further_charges_may_be_stable": true, "transition_levels": [{"charges": "+3/+1", "above_valence_band_eV": 0.16, "below_conduction_band_eV": 2.13}, {"charges": "+1/0", "above_valence_band_eV": 1.29, "below_conduction_band_eV": 0.99}, {"charges": "0/-1", "above_valence_band_eV": 1.31, "below_conduction_band_eV": 0.98}, {"charges": "-1/-2", "above_valence_band_eV": 2.17, "below_conduction_band_eV": 0.11}, {"charges": "-2/-3", "above_valence_band_eV": 2.21, "below_conduction_band_eV": 0.07}], "formation_energy_with_fermi_level_at_valence_band_top_eV": {"+3": 1.35, "+2": 1.54, "+1": 1.67, "0": 2.96, "-1": 4.27, "-2": 6.45, "-3": 8.66}, "formation_energy_with_fermi_level_in_mid_gap_eV": 2.81, "growth_for_these_energies": {"favours_the_defect": "most", "chemical_potentials_from_elements_at_0_K_eV": {"P": -1.05}, "in_equilibrium_with": ["elemental Ga", "solid GaP from the Materials Project"]}, "opposite_growth": {"chemical_potentials_from_elements_at_0_K_eV": {"P": 0.0}, "in_equilibrium_with": ["elemental P"], "adds_to_formation_energy_eV": 1.05}, "unpaired_electrons": {"+3": 0, "+1": 0, "0": 1, "-1": 0, "-2": 1, "-3": 0}, "capture_of_a_carrier": {"charge_before": 0, "captures": "hole", "zero_phonon_line_eV": 1.29, "relaxation_energy_eV": 0.43, "mean_phonon_energy_meV": 22, "huang_rhys_factor": 19.2, "classical_barrier_to_nonradiative_capture_eV": 0.44, "emission_peak_if_radiative_eV": 0.87, "emission_width_at_300_K_eV": 0.36}}, "ground_state": {"method": "r²SCAN", "program": "our DFT code", "energy_above_hull_meV_per_atom": 3, "magnetic_order": "none"}, "notes_on_the_results": {"notes": ["Charges from +3 to −3 were calculated, in a supercell of 48 atoms whose images lie 10.2 Å apart. There, at one mean-value k-point, away from Γ, VASP relaxed 19 defect structures with PBEsol, and then, with r²SCAN, the best at each charge that the defect held. A relaxation stops, often at its first step in the second functional, once it is predicted to gain under 4 meV more in the first or 8 meV in the second, and that gain is counted. One that runs out of steps may have up to 50 meV left. The size correction (after Kumagai and Oba) uses a static permittivity of 10.9.", "Aligned by the mean electrostatic potential, HSE06's valence-band top lies 0.27 eV below r²SCAN's, and its conduction-band bottom 0.12 eV above r²SCAN's, whose gap is 1.89 eV with the supercell's settings. Unless it is said below, a deep level stays put while those edges move, so its depth changes by that edge's shift.", "The level (+3/+1) takes more than one electron at once, but there the charge +2 lies 0.03 eV higher, so near that a negative U isn't shown.", "At a charge of +3, its 3 nearest Ga (at first 2.36 Å away) move about 0.5 Å outwards, and its nearest Al (at first 2.37 Å away) moves about 0.5 Å outwards. At a charge of +1, its 3 nearest Ga (at first 2.36 Å away) move by up to 0.1 Å outwards and 0.2 Å inwards, and its nearest Al (at first 2.37 Å away) moves about 0.1 Å inwards. At a charge of 0, with one unpaired electron and 53% of the atoms' spin on three Ga, its 3 nearest Ga (at first 2.36 Å away) move by up to 0.3 Å inwards, and its nearest Al (at first 2.37 Å away) moves about 0.3 Å inwards. At a charge of −1, its 3 nearest Ga (at first 2.36 Å away) move about 0.3 Å inwards, and its nearest Al (at first 2.37 Å away) moves about 0.3 Å inwards. At a charge of −2, with one unpaired electron and 68% of the atoms' spin on two Ga and two P, its 3 nearest Ga (at first 2.36 Å away) move about 0.3 Å inwards, and its nearest Al (at first 2.37 Å away) moves about 0.85 Å inwards.", "These energies put the crystal 3 meV per atom above its competing phases of other formulas, which is within the functional's error, so it is taken as level with them, which narrows the chemical potentials' range or fixes them.", "At a charge of 0 the defect can capture a hole from the valence-band top, which frees 1.29 eV. The atoms then move, by 4.1 amu^½ Å in mass-weighted distance, and give 0.43 eV to phonons, so the emission peaks at 0.87 eV. Of that relaxation, 0.06 eV is the correction for the cell's size, mostly for the ions' polarisation beyond it. The motion and its forces are only those within the cell. By the forces that set off that motion, the phonons' mean energy is 22 meV, and so the Huang–Rhys factor is 19. That makes the band 0.23 eV wide at half its height in the cold, and 0.36 eV at 300 K. The two states' parabolas cross 0.44 eV up, which is the classical barrier to capture without light. Any error in HSE06's gap passes into these energies. Stiff modes rule the phonons' mean energy, so the Huang–Rhys factor is a lower bound. In our tests in GaN, this method's emission peaks were 0.15 to 0.9 eV too low.", "That near the valence-band top, and at so high a charge, (+3/+1) may not lie in the gap at all, given the error of the correction for the cell's size. That near the conduction-band bottom, and at so high a charge, (−1/−2) and (−2/−3) may not lie in the gap at all, given the error of the correction for the cell's size.", "The size correction reaches 2.0 eV, so the energy at a charge of −3 is less sure. The level (+3/+1) lies inside r²SCAN's own valence band, and would leave the gap if it moved with that edge to HSE06's. The level (−1/−2) lies inside r²SCAN's own conduction band, and would leave the gap if it moved with that edge to HSE06's. The level (−2/−3) lies inside r²SCAN's own conduction band, and would leave the gap if it moved with that edge to HSE06's. The charges 0 and −2 are stable by 0.02 eV at most, which is within this method's error, so they may not all be stable. Its structure at a charge of −3 isn't described here, and may differ by bonds that are broken or made."]}, "run_times": {"this_property": ["Our DFT code, r²SCAN single point (8 atoms, 75 k-points): 3 s on 4 vCPUs (AMD EPYC 9R45).", "Our DFT code, HSE06 single point with band energies (8 atoms, 75 k-points, bands at 3 k-points): 34 s on 16 vCPUs (AMD EPYC).", "Our DFT code, r²SCAN single point with band energies (8 atoms, 147 k-points, bands at 4 k-points): 13 s on 4 vCPUs (Intel Xeon Platinum 8259CL).", "Our DFT code, r²SCAN DFPT Γ-point phonons, permittivity and Born charges with their ground state (8 atoms, 5×5×5 k-mesh, further k-points of its own for the field's response): 97 s on 4 vCPUs (Intel Xeon Platinum 8259CL).", "pydefect, finite-size charge corrections, 24 runs: 1 to 3 s each on 4 vCPUs, summing to 49 s.", "Its runs, timed or not, include those on the perfect crystal, and any on an element, but not those behind its hull of competing phases."]}}